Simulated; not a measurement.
{"formula": "CsSnS3", "space_group": "P-1", "property": "pair of antisites", "of": {"defect": "Cs and Sn on each other's sites", "charge": 0}, "method": {"name": "r²SCAN+rVV10 supercell, relaxed in a fixed cell", "program": "dft", "known_error": "It wasn't checked against measurement; in our tests larger cells changed it by up to 0.52 eV, and may change it by more where the two atoms aren't neighbours or leave their sites."}, "notes": ["Only the neutral defect was calculated, though in a crystal with a gap a charged one may cost less.", "The values leave out spin–orbit coupling.", "The remaining notes are on the crystal's structure and ground state.", "The gap in r²SCAN+rVV10 is typically 20 to 30% too narrow, by our tests."], "caution": "Some of these results are doubtful; see the notes after them.", "values": {"energy_to_exchange_two_nearby_atoms_eV": null}, "structure": {"cell": {"a": 6.794, "b": 7.002, "c": 7.706, "alpha": 94.4, "beta": 115.46, "gamma": 109.41}, "sites": [["Cs", "2i", 0.2342, 0.1845, 0.3703], ["Sn", "2i", 0.2242, 0.5166, 0.9259], ["S", "2i", 0.1695, 0.6109, 0.6066], ["S", "2i", 0.2217, 0.6971, 0.2066], ["S", "2i", 0.3386, 0.2235, 0.9463]], "relaxed_in": "r²SCAN+rVV10", "starting_structure": "a calculated one from the Materials Project"}, "ground_state": {"method": "r²SCAN+rVV10", "program": "dft", "energy_above_hull_meV_per_atom": 0, "magnetic_order": "none"}, "notes_on_the_results": {"notes": ["Its energy isn't settled. Of the 30 atoms over 5.1 Å away, it moves 2 by more than the 0.5 Å that is allowed. The largest such move is Cs's 0.56 Å, so the supercell may be too small for it, or the crystal unstable. In a supercell of 60 atoms that repeats every 12.4 Å, the calculation gave 3.91 eV for the exchange of Cs–Sn (4.83 Å). A lone swap's energy in this crystal may be very different, so nothing here counts as a value. A learned potential (PET-OMat) gave DFT its first guess."]}, "run_times": {"this_property": ["The learned potential PET-OMat, relaxations of a supercell with an antisite pair (60 atoms, 4 defect positions): 2.4 min on 16 vCPUs (AMD EPYC).", "r²SCAN+rVV10 relaxation in a fixed cell, 5 runs (60 atoms, 8 k-points): from 60 s (8 steps) to 86 s (10 steps) on 16 vCPUs (AMD EPYC), summing to 6.0 min.", "r²SCAN+rVV10 single point, 9 runs (60 atoms): from 42 s (12 k-points) to 51 s (8 k-points, spin-polarised) on 16 vCPUs (AMD EPYC), summing to 7.1 min.", "r²SCAN+rVV10 single point, 2 runs (10 atoms): 13 s (48 k-points) and 22 s (72 k-points) on 4 vCPUs (AMD EPYC).", "Together these used 4.2 vCPU-hours.", "Its runs, timed or not, include those on the perfect crystal."]}}